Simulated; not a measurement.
{"material": "amorphous Al₀.₇Zr₀.₃O₁.₂N₀.₃ on Ge", "family": "amorphous insulators on silicon, germanium and other cubic channels", "design": {"channel": "Ge", "host": "Al", "guest": "Zr", "share": 0.3, "nitrogen": 0.2}, "what": "one periodic stack of amorphous Al₀.₇Zr₀.₃O₁.₂N₀.₃ and Ge(001), with two interfaces", "formula": "Al40Zr17Ge88N20O80", "method": "A stack is periodic, with two abrupt interfaces on Ge(001), and has no native oxide, interlayer, hydrogen or fixed charge. The insulator has just enough extra anions to take the electrons of the faces' cut bonds. The insulator was melted and quenched between the faces by the learned potential PET-MAD, with every mass set to 25 u, under restraints that keep the channel whole, its back bonds free of anions, the anions apart and the film unpolarised. Then r²SCAN relaxed it for up to about eight steps at one k-point, with the channel's inner planes held, and lined up the two sides by the potentials at their atoms. The insulator's edges are medians over 6 cells of the glass alone, which PET-MAD quenched and r²SCAN relaxed. They are from PBE0 with 1/ε∞ of exact exchange, in one snapshot of PET-MAD's zero-point and 300 K vibrations. The channel's edges are HSE06's at r²SCAN's lattice, with the valence edge raised as spin–orbit coupling raises r²SCAN's. The code is our DFT code, but for the channel's lattice and spin–orbit shift and the glass's ε∞, which are VASP's.", "check_against_measurements": {"summary": "This method failed its check, against internal photoemission from one group on 12 channels and photoemission from seven groups on silicon. Between channels, a change in the insulator's conduction edge over the channel's valence edge was 0.68 eV off (root mean square), where 0.5 was allowed and predicting no change gives 0.70. A change of insulator was 0.69 eV off for electrons, against 0.64, and 0.87 for holes, against 0.92. Without silica, both were about twice as far off as predicting no change. Against internal photoemission, the conduction edges of insulators other than silica lay 0.5 eV too low on silicon, on average, and 0.5 eV too high on germanium. Barriers for holes were 0.7 eV too high on average, and Al₂O₃'s and HfO₂'s on silicon 0.9 to 2.3 eV too high. Nine of the alloy channels weren't compared, SiGe among them. The channel's gap, which the barrier for electrons subtracts, is unchecked, as are the density, the permittivity and the bonds.", "properties": {}}, "caveats": ["The potential feels no long-range field, and it sets where the ions near the interface end up, and so the interface's dipole. Melting eight pairs again in r²SCAN moved their mean barriers by up to 0.7 eV, and the standard errors leave that out.", "A stack has a gap if r²SCAN gives it over 0.3 eV at its one k-point. The others are averaged in, and the mean is unsound if they are the majority.", "By our own rule, a cell is partly crystallised if its cations' strongest Bragg peak is over half a perfect crystal's. Glassy ones have 0.15 to 0.4 of it, and some lie between.", "The hybrid's gaps of these glasses can miss those of real films by about 2 eV either way. Silica's is 9.9 eV against a measured 8.9 (Afanas'ev and Stesmans, 2000)."], "against_photoemission": "This very pair wasn't compared. In the check's Al₂O₃ on Ge, the insulator's conduction edge over the channel's valence edge is 0.58 eV above one group's measured value, and the barrier for holes is 0.48 eV above what follows from that group's gap of the insulator. Nitrogen moves the valence edge, and this design may miss by another amount.", "this_stack": {"electron_barrier_ev": 1.475, "hole_barrier_ev": 3.087, "r2scan_gap_at_one_k_point_ev": 0.557}, "mean_of_all_stacks": {"electron_barrier_ev": 2.016, "hole_barrier_ev": 2.547, "percent_with_a_gap": 70.0}, "partly_crystallised": false, "strongest_bragg_peak_of_the_cations": 0.215, "mean_atom_of_the_channel_faces": {"bonds_to_insulator_anions": 1.938, "bonds_to_insulator_cations": 0.188, "bonds_along_the_face": 0.0, "share_with_under_four_bonds": 0.062}, "largest_force_left_ev_angstrom": 0.217, "quench_ps": 13.8, "structure_from_learned_potential": {"lattice_angstrom": [[11.361, 0.0, 0.0], [0.0, 11.361, 0.0], [0.0, 0.0, 31.509]], "sites_fractional": [["Ge", 0.0239, 0.0142, 0.4685], ["Ge", 0.3023, 0.285, 0.4432], ["Ge", 0.0371, 0.5247, 0.4554], ["Ge", 0.2561, 0.7362, 0.4474], ["Ge", 0.5277, 0.0091, 0.4551], ["Ge", 0.7175, 0.2104, 0.4439], ["Ge", 0.5104, 0.4981, 0.4507], ["Ge", 0.7087, 0.7057, 0.4538], ["Ge", 0.1357, 0.3826, 0.4062], ["Ge", 0.3905, 0.1172, 0.4062], ["Ge", 0.1278, 0.8826, 0.4122], ["Ge", 0.3909, 0.6237, 0.4027], ["Ge", 0.63, 0.3751, 0.4037], ["Ge", 0.898, 0.1288, 0.4119], ["Ge", 0.6297, 0.8676, 0.4071], ["Ge", 0.8763, 0.6205, 0.4115], ["Ge", 0.0065, 0.2564, 0.3623], ["Ge", 0.25, 0.0024, 0.3629], ["Ge", 0.999, 0.7526, 0.365], ["Ge", 0.2551, 0.5054, 0.3599], ["Ge", 0.5019, 0.2499, 0.3599], ["Ge", 0.7589, 0.0008, 0.3645], ["Ge", 0.5048, 0.7559, 0.3593], ["Ge", 0.7578, 0.5015, 0.3615], ["Ge", 0.125, 0.125, 0.3155], ["Ge", 0.375, 0.375, 0.3155], ["Ge", 0.125, 0.625, 0.3155], ["Ge", 0.375, 0.875, 0.3155], ["Ge", 0.625, 0.125, 0.3155], ["Ge", 0.875, 0.375, 0.3155], ["Ge", 0.625, 0.625, 0.3155], ["Ge", 0.875, 0.875, 0.3155], ["Ge", 0.0, 0.0, 0.2704], ["Ge", 0.25, 0.25, 0.2704], ["Ge", 0.0, 0.5, 0.2704], ["Ge", 0.25, 0.75, 0.2704], ["Ge", 0.5, 0.0, 0.2704], ["Ge", 0.75, 0.25, 0.2704], ["Ge", 0.5, 0.5, 0.2704], ["Ge", 0.75, 0.75, 0.2704], ["Ge", 0.125, 0.375, 0.2253], ["Ge", 0.375, 0.125, 0.2253], ["Ge", 0.125, 0.875, 0.2253], ["Ge", 0.375, 0.625, 0.2253], ["Ge", 0.625, 0.375, 0.2253], ["Ge", 0.875, 0.125, 0.2253], ["Ge", 0.625, 0.875, 0.2253], ["Ge", 0.875, 0.625, 0.2253], ["Ge", 0.0, 0.25, 0.1803], ["Ge", 0.25, 0.0, 0.1803], ["Ge", 0.0, 0.75, 0.1803], ["Ge", 0.25, 0.5, 0.1803], ["Ge", 0.5, 0.25, 0.1803], ["Ge", 0.75, 0.0, 0.1803], ["Ge", 0.5, 0.75, 0.1803], ["Ge", 0.75, 0.5, 0.1803], ["Ge", 0.125, 0.125, 0.1352], ["Ge", 0.375, 0.375, 0.1352], ["Ge", 0.125, 0.625, 0.1352], ["Ge", 0.375, 0.875, 0.1352], ["Ge", 0.625, 0.125, 0.1352], ["Ge", 0.875, 0.375, 0.1352], ["Ge", 0.625, 0.625, 0.1352], ["Ge", 0.875, 0.875, 0.1352], ["Ge", 0.0041, 0.0025, 0.086], ["Ge", 0.2499, 0.2495, 0.087], ["Ge", 0.0051, 0.4963, 0.092], ["Ge", 0.2548, 0.7468, 0.0882], ["Ge", 0.5078, 0.9928, 0.0887], ["Ge", 0.755, 0.2485, 0.0921], ["Ge", 0.4966, 0.5015, 0.0884], ["Ge", 0.7506, 0.7551, 0.0893], ["Ge", 0.1199, 0.3807, 0.0411], ["Ge", 0.3787, 0.1155, 0.046], ["Ge", 0.1341, 0.8719, 0.0427], ["Ge", 0.3754, 0.6222, 0.0375], ["Ge", 0.632, 0.3745, 0.0504], ["Ge", 0.8843, 0.1475, 0.0417], ["Ge", 0.6443, 0.8823, 0.0377], ["Ge", 0.8826, 0.6263, 0.0522], ["Ge", 0.9547, 0.3161, 0.9921], ["Ge", 0.2802, 0.9761, 0.9973], ["Ge", 0.0144, 0.728, 0.0041], ["Ge", 0.2148, 0.5216, 0.9922], ["Ge", 0.5305, 0.2269, 0.0089], ["Ge", 0.7553, 0.0484, 0.9912], ["Ge", 0.498, 0.7663, 0.995], ["Ge", 0.7564, 0.5059, 0.0096], ["O", 0.8046, 0.5872, 0.8227], ["O", 0.1581, 0.2295, 0.6586], ["Al", 0.3231, 0.3714, 0.5211], ["O", 0.4401, 0.3166, 0.9784], ["N", 0.8462, 0.4234, 0.9712], ["Al", 0.148, 0.7072, 0.9213], ["Al", 0.8003, 0.5453, 0.6166], ["Al", 0.7421, 0.7196, 0.8463], ["O", 0.3672, 0.6223, 0.7776], ["O", 0.0488, 0.9357, 0.7952], ["Zr", 0.9165, 0.1722, 0.8957], ["Al", 0.8765, 0.6736, 0.7023], ["Al", 0.7063, 0.2446, 0.849], ["Al", 0.4073, 0.8546, 0.5379], ["Al", 0.0184, 0.4416, 0.5601], ["O", 0.8915, 0.9736, 0.4914], ["O", 0.9915, 0.7686, 0.7253], ["Al", 0.0111, 0.9193, 0.7406], ["N", 0.1066, 0.6422, 0.7982], ["O", 0.1213, 0.6886, 0.5625], ["Al", 0.9994, 0.4567, 0.7277], ["O", 0.9245, 0.6409, 0.6457], ["Zr", 0.2684, 0.585, 0.8289], ["O", 0.5246, 0.7326, 0.9362], ["O", 0.4725, 0.4663, 0.7276], ["O", 0.7138, 0.3679, 0.757], ["Zr", 0.9882, 0.3007, 0.6297], ["Al", 0.5296, 0.9402, 0.7622], ["N", 0.488, 0.6826, 0.6836], ["O", 0.6189, 0.3602, 0.8288], ["Al", 0.3297, 0.7288, 0.6731], ["O", 0.4144, 0.8982, 0.9881], ["O", 0.676, 0.5125, 0.9031], ["N", 0.1071, 0.4602, 0.6121], ["Zr", 0.9833, 0.6467, 0.8462], ["O", 0.7716, 0.1493, 0.7008], ["Zr", 0.1048, 0.2131, 0.7213], ["Al", 0.5529, 0.6891, 0.6086], ["Al", 0.3681, 0.3261, 0.9318], ["O", 0.8233, 0.1582, 0.8311], ["O", 0.0783, 0.368, 0.7634], ["Al", 0.8177, 0.4429, 0.9129], ["N", 0.7391, 0.7731, 0.5036], ["Al", 0.5664, 0.467, 0.8665], ["O", 0.6036, 0.8361, 0.6294], ["O", 0.4156, 0.2612, 0.8077], ["Zr", 0.5254, 0.4628, 0.6667], ["Zr", 0.5392, 0.3271, 0.7607], ["Al", 0.4897, 0.6325, 0.7423], ["O", 0.2436, 0.4197, 0.9432], ["Zr", 0.3423, 0.1129, 0.7796], ["O", 0.8101, 0.2719, 0.6336], ["Al", 0.1192, 0.6821, 0.7421], ["N", 0.1028, 0.6247, 0.9707], ["Al", 0.2525, 0.9232, 0.7075], ["N", 0.048, 0.7924, 0.8849], ["O", 0.109, 0.0219, 0.5221], ["O", 0.3036, 0.3037, 0.5716], ["O", 0.0631, 0.8787, 0.6298], ["N", 0.6257, 0.1222, 0.4744], ["O", 0.6399, 0.0957, 0.6342], ["O", 0.2001, 0.0601, 0.6057], ["Al", 0.3432, 0.9835, 0.6153], ["O", 0.8494, 0.0482, 0.9433], ["O", 0.2424, 0.6319, 0.6425], ["O", 0.012, 0.471, 0.5073], ["O", 0.287, 0.8711, 0.5747], ["O", 0.5046, 0.1606, 0.7413], ["O", 0.2371, 0.2505, 0.4968], ["O", 0.6712, 0.9683, 0.7955], ["Zr", 0.5838, 0.9703, 0.8562], ["Al", 0.6014, 0.8082, 0.686], ["O", 0.6197, 0.5962, 0.7693], ["Zr", 0.1073, 0.8592, 0.5704], ["Zr", 0.8874, 0.8668, 0.9111], ["N", 0.1494, 0.6301, 0.4691], ["O", 0.598, 0.781, 0.8466], ["Al", 0.6425, 0.6783, 0.5334], ["O", 0.1502, 0.5917, 0.883], ["Al", 0.1051, 0.11, 0.8384], ["O", 0.5068, 0.787, 0.767], ["O", 0.4456, 0.9415, 0.4945], ["O", 0.9209, 0.832, 0.5661], ["N", 0.4068, 0.3873, 0.473], ["O", 0.2324, 0.7679, 0.7177], ["O", 0.325, 0.8831, 0.659], ["Al", 0.1325, 0.3203, 0.8118], ["O", 0.7339, 0.9407, 0.573], ["O", 0.3525, 0.1932, 0.8988], ["O", 0.7866, 0.2989, 0.8931], ["O", 0.5854, 0.296, 0.6874], ["O", 0.586, 0.1552, 0.8649], ["O", 0.8666, 0.8026, 0.8276], ["N", 0.0513, 0.2526, 0.858], ["Al", 0.0863, 0.5903, 0.6464], ["O", 0.465, 0.9834, 0.5799], ["N", 0.1109, 0.0135, 0.7061], ["N", 0.7858, 0.7228, 0.9031], ["O", 0.2349, 0.0311, 0.9484], ["Al", 0.5498, 0.1184, 0.6841], ["N", 0.2248, 0.0128, 0.8512], ["O", 0.7514, 0.7528, 0.6861], ["O", 0.4032, 0.1103, 0.6557], ["O", 0.2794, 0.7686, 0.9343], ["O", 0.669, 0.6129, 0.9838], ["Zr", 0.8112, 0.8153, 0.6176], ["O", 0.9365, 0.8228, 0.9695], ["Zr", 0.2902, 0.4738, 0.6065], ["O", 0.7533, 0.9631, 0.8743], ["O", 0.4802, 0.5711, 0.8447], ["N", 0.6076, 0.5928, 0.4824], ["Al", 0.4798, 0.7099, 0.8172], ["O", 0.4681, 0.5511, 0.6121], ["O", 0.0476, 0.2784, 0.5631], ["Al", 0.8182, 0.8893, 0.5278], ["Al", 0.4004, 0.7932, 0.9037], ["Al", 0.6649, 0.6539, 0.9308], ["Al", 0.3142, 0.2318, 0.6688], ["O", 0.4396, 0.9462, 0.8969], ["Al", 0.2121, 0.6392, 0.5221], ["Al", 0.6046, 0.9777, 0.6004], ["O", 0.8883, 0.4451, 0.5898], ["Zr", 0.1766, 0.1715, 0.5521], ["Al", 0.4592, 0.2463, 0.861], ["N", 0.2245, 0.4123, 0.8431], ["N", 0.8616, 0.5348, 0.7311], ["Al", 0.7573, 0.9946, 0.7098], ["Zr", 0.7765, 0.3385, 0.6952], ["O", 0.2833, 0.2271, 0.7247], ["N", 0.5995, 0.9595, 0.709], ["O", 0.4683, 0.3744, 0.8929], ["O", 0.1581, 0.1715, 0.7884], ["O", 0.8171, 0.9593, 0.6576], ["O", 0.0948, 0.5641, 0.704], ["Al", 0.0819, 0.0261, 0.6463], ["O", 0.9635, 0.1164, 0.6305], ["N", 0.7092, 0.6565, 0.5904], ["O", 0.0104, 0.2755, 0.9397], ["O", 0.4622, 0.0089, 0.8094], ["O", 0.3555, 0.7482, 0.8518], ["Zr", 0.1111, 0.4091, 0.8948], ["O", 0.358, 0.9749, 0.7415], ["O", 0.2855, 0.5125, 0.5413], ["O", 0.8671, 0.9705, 0.7473], ["O", 0.9475, 0.4907, 0.8851], ["Zr", 0.8406, 0.9791, 0.8139], ["Al", 0.1098, 0.8981, 0.8471], ["Al", 0.7523, 0.5253, 0.7735], ["N", 0.9672, 0.3259, 0.6946], ["Al", 0.3092, 0.0399, 0.8999], ["O", 0.7074, 0.4805, 0.6571], ["O", 0.509, 0.7414, 0.5566], ["O", 0.368, 0.3713, 0.6526], ["Al", 0.8003, 0.117, 0.6433], ["O", 0.6344, 0.1438, 0.9769], ["O", 0.9857, 0.0198, 0.8652], ["O", 0.3089, 0.754, 0.5036]]}, "structure_after_r2scan": {"lattice_angstrom": [[11.361, 0.0, 0.0], [0.0, 11.361, 0.0], [0.0, 0.0, 31.509]], "sites_fractional": [["Ge", 0.0159, 0.0014, 0.463], ["Ge", 0.2938, 0.2858, 0.4413], ["Ge", 0.0289, 0.5243, 0.4518], ["Ge", 0.2509, 0.7341, 0.4429], ["Ge", 0.5228, 0.0049, 0.4535], ["Ge", 0.7153, 0.2028, 0.4443], ["Ge", 0.5022, 0.4924, 0.4493], ["Ge", 0.6946, 0.701, 0.4548], ["Ge", 0.1304, 0.3818, 0.4044], ["Ge", 0.3877, 0.1187, 0.4067], ["Ge", 0.1291, 0.8818, 0.4089], ["Ge", 0.3893, 0.6212, 0.4016], ["Ge", 0.6256, 0.3678, 0.4044], ["Ge", 0.8942, 0.1272, 0.4119], ["Ge", 0.6238, 0.8619, 0.4069], ["Ge", 0.866, 0.6201, 0.4125], ["Ge", 0.0043, 0.2526, 0.3613], ["Ge", 0.2511, 0.0039, 0.3616], ["Ge", 0.9946, 0.7499, 0.3646], ["Ge", 0.2529, 0.5044, 0.3586], ["Ge", 0.499, 0.248, 0.3592], ["Ge", 0.7553, 0.9969, 0.3645], ["Ge", 0.5023, 0.7534, 0.3577], ["Ge", 0.7533, 0.4979, 0.3616], ["Ge", 0.125, 0.125, 0.3155], ["Ge", 0.375, 0.375, 0.3155], ["Ge", 0.125, 0.625, 0.3155], ["Ge", 0.375, 0.875, 0.3155], ["Ge", 0.625, 0.125, 0.3155], ["Ge", 0.875, 0.375, 0.3155], ["Ge", 0.625, 0.625, 0.3155], ["Ge", 0.875, 0.875, 0.3155], ["Ge", 0.0, 0.0, 0.2704], ["Ge", 0.25, 0.25, 0.2704], ["Ge", 0.0, 0.5, 0.2704], ["Ge", 0.25, 0.75, 0.2704], ["Ge", 0.5, 0.0, 0.2704], ["Ge", 0.75, 0.25, 0.2704], ["Ge", 0.5, 0.5, 0.2704], ["Ge", 0.75, 0.75, 0.2704], ["Ge", 0.125, 0.375, 0.2253], ["Ge", 0.375, 0.125, 0.2253], ["Ge", 0.125, 0.875, 0.2253], ["Ge", 0.375, 0.625, 0.2253], ["Ge", 0.625, 0.375, 0.2253], ["Ge", 0.875, 0.125, 0.2253], ["Ge", 0.625, 0.875, 0.2253], ["Ge", 0.875, 0.625, 0.2253], ["Ge", 0.0, 0.25, 0.1803], ["Ge", 0.25, 0.0, 0.1803], ["Ge", 0.0, 0.75, 0.1803], ["Ge", 0.25, 0.5, 0.1803], ["Ge", 0.5, 0.25, 0.1803], ["Ge", 0.75, 0.0, 0.1803], ["Ge", 0.5, 0.75, 0.1803], ["Ge", 0.75, 0.5, 0.1803], ["Ge", 0.125, 0.125, 0.1352], ["Ge", 0.375, 0.375, 0.1352], ["Ge", 0.125, 0.625, 0.1352], ["Ge", 0.375, 0.875, 0.1352], ["Ge", 0.625, 0.125, 0.1352], ["Ge", 0.875, 0.375, 0.1352], ["Ge", 0.625, 0.625, 0.1352], ["Ge", 0.875, 0.875, 0.1352], ["Ge", 0.0004, 0.0031, 0.0867], ["Ge", 0.2468, 0.249, 0.0881], ["Ge", 0.0038, 0.4959, 0.0922], ["Ge", 0.2522, 0.7458, 0.0886], ["Ge", 0.506, 0.9913, 0.0893], ["Ge", 0.7523, 0.2498, 0.0918], ["Ge", 0.4929, 0.5027, 0.0888], ["Ge", 0.7472, 0.7566, 0.0895], ["Ge", 0.1111, 0.3727, 0.0407], ["Ge", 0.3711, 0.111, 0.0483], ["Ge", 0.1252, 0.8675, 0.044], ["Ge", 0.3651, 0.6161, 0.0371], ["Ge", 0.6229, 0.3722, 0.0505], ["Ge", 0.8746, 0.1411, 0.0406], ["Ge", 0.6337, 0.8772, 0.0365], ["Ge", 0.8745, 0.6213, 0.0531], ["Ge", 0.9456, 0.3073, 0.9913], ["Ge", 0.2709, 0.9721, 0.0005], ["Ge", 0.0041, 0.7235, 0.0059], ["Ge", 0.1987, 0.5158, 0.9923], ["Ge", 0.5139, 0.227, 0.0108], ["Ge", 0.7331, 0.0474, 0.993], ["Ge", 0.4813, 0.7624, 0.9959], ["Ge", 0.7496, 0.5003, 0.0105], ["O", 0.7699, 0.5867, 0.8232], ["O", 0.121, 0.2282, 0.6539], ["Al", 0.3004, 0.3822, 0.5182], ["O", 0.4145, 0.3108, 0.9809], ["N", 0.8375, 0.4164, 0.9717], ["Al", 0.1227, 0.6976, 0.921], ["Al", 0.7717, 0.5515, 0.6168], ["Al", 0.7174, 0.7222, 0.8474], ["O", 0.3454, 0.6065, 0.7733], ["O", 0.0149, 0.9696, 0.7972], ["Zr", 0.9067, 0.1612, 0.8939], ["Al", 0.8482, 0.6923, 0.7031], ["Al", 0.6835, 0.2275, 0.8539], ["Al", 0.3829, 0.8588, 0.5348], ["Al", 0.9911, 0.4531, 0.558], ["O", 0.9125, 0.9185, 0.4907], ["O", 0.9668, 0.7867, 0.7253], ["Al", 0.9823, 0.9387, 0.7403], ["N", 0.0797, 0.6509, 0.7971], ["O", 0.0972, 0.7012, 0.5558], ["Al", 0.9692, 0.4673, 0.7274], ["O", 0.8946, 0.6528, 0.6465], ["Zr", 0.2344, 0.5834, 0.8248], ["O", 0.5021, 0.7187, 0.9367], ["O", 0.4566, 0.482, 0.7181], ["O", 0.6778, 0.3909, 0.7536], ["Zr", 0.9553, 0.3096, 0.6263], ["Al", 0.4916, 0.9416, 0.7582], ["N", 0.4562, 0.7091, 0.676], ["O", 0.6145, 0.3505, 0.8328], ["Al", 0.2954, 0.7467, 0.6684], ["O", 0.3983, 0.8909, 0.9852], ["O", 0.6565, 0.5001, 0.9066], ["N", 0.0774, 0.4714, 0.6104], ["Zr", 0.9533, 0.6405, 0.846], ["O", 0.7455, 0.1544, 0.6969], ["Zr", 0.0791, 0.2227, 0.7181], ["Al", 0.52, 0.6946, 0.611], ["Al", 0.3446, 0.3152, 0.934], ["O", 0.7973, 0.1435, 0.8336], ["O", 0.0439, 0.3675, 0.762], ["Al", 0.7995, 0.4285, 0.9144], ["N", 0.7059, 0.7767, 0.5042], ["Al", 0.5516, 0.4499, 0.8702], ["O", 0.5831, 0.8497, 0.626], ["O", 0.3884, 0.2786, 0.8137], ["Zr", 0.5002, 0.4463, 0.6596], ["Zr", 0.5071, 0.394, 0.7762], ["Al", 0.4572, 0.6429, 0.733], ["O", 0.2229, 0.4149, 0.9416], ["Zr", 0.3473, 0.1555, 0.768], ["O", 0.7815, 0.2765, 0.6307], ["Al", 0.0914, 0.6947, 0.7406], ["N", 0.0867, 0.6178, 0.9713], ["Al", 0.2255, 0.9391, 0.7056], ["N", 0.0113, 0.7761, 0.8877], ["O", 0.0928, 0.0381, 0.5147], ["O", 0.273, 0.3164, 0.5686], ["O", 0.0465, 0.8983, 0.6235], ["N", 0.65, 0.088, 0.4725], ["O", 0.6211, 0.0967, 0.6255], ["O", 0.1788, 0.0792, 0.6002], ["Al", 0.3128, 0.9911, 0.6087], ["O", 0.8162, 0.037, 0.9438], ["O", 0.2095, 0.6455, 0.6397], ["O", 0.0022, 0.4823, 0.5055], ["O", 0.2554, 0.8836, 0.5685], ["O", 0.4833, 0.2362, 0.7434], ["O", 0.2149, 0.2625, 0.4933], ["O", 0.6392, 0.9541, 0.7922], ["Zr", 0.5476, 0.9591, 0.8509], ["Al", 0.5712, 0.8287, 0.6823], ["O", 0.5804, 0.5985, 0.7686], ["Zr", 0.0744, 0.8696, 0.5633], ["Zr", 0.8553, 0.861, 0.9163], ["N", 0.1426, 0.6293, 0.4632], ["O", 0.5697, 0.7637, 0.8423], ["Al", 0.6113, 0.6798, 0.5339], ["O", 0.125, 0.5844, 0.8818], ["Al", 0.0963, 0.0945, 0.8264], ["O", 0.4702, 0.7873, 0.7621], ["O", 0.4349, 0.9423, 0.4923], ["O", 0.8918, 0.8225, 0.5679], ["N", 0.3938, 0.3875, 0.4722], ["O", 0.2064, 0.7818, 0.7161], ["O", 0.2881, 0.9, 0.6549], ["Al", 0.1039, 0.3143, 0.8092], ["O", 0.7162, 0.9456, 0.5685], ["O", 0.3242, 0.1828, 0.9008], ["O", 0.7698, 0.2827, 0.8964], ["O", 0.5603, 0.2846, 0.6696], ["O", 0.5579, 0.1424, 0.8662], ["O", 0.8456, 0.7947, 0.8247], ["N", 0.0305, 0.2307, 0.8525], ["Al", 0.056, 0.5983, 0.646], ["O", 0.4391, 0.9854, 0.5758], ["N", 0.0819, 0.0271, 0.7041], ["N", 0.7587, 0.7164, 0.9033], ["O", 0.2172, 0.0279, 0.953], ["Al", 0.527, 0.127, 0.6705], ["N", 0.1823, 0.9973, 0.858], ["O", 0.7187, 0.7679, 0.6883], ["O", 0.3767, 0.1195, 0.6484], ["O", 0.2531, 0.7652, 0.9293], ["O", 0.66, 0.6077, 0.9856], ["Zr", 0.779, 0.8187, 0.6165], ["O", 0.9183, 0.8144, 0.9722], ["Zr", 0.2608, 0.4875, 0.603], ["O", 0.7111, 0.9401, 0.8715], ["O", 0.4723, 0.5245, 0.8325], ["N", 0.5913, 0.5897, 0.4829], ["Al", 0.469, 0.6779, 0.811], ["O", 0.4407, 0.5518, 0.6101], ["O", 0.016, 0.2895, 0.5603], ["Al", 0.8012, 0.8819, 0.5257], ["Al", 0.3808, 0.7768, 0.9018], ["Al", 0.645, 0.6434, 0.9328], ["Al", 0.2799, 0.2368, 0.6598], ["O", 0.4083, 0.9314, 0.8926], ["Al", 0.1912, 0.6473, 0.5174], ["Al", 0.5823, 0.9803, 0.5923], ["O", 0.86, 0.4561, 0.5879], ["Zr", 0.1483, 0.1866, 0.5474], ["Al", 0.4314, 0.233, 0.864], ["N", 0.1909, 0.4116, 0.8395], ["N", 0.841, 0.5583, 0.7337], ["Al", 0.7288, 0.0025, 0.7084], ["Zr", 0.7434, 0.3354, 0.6934], ["O", 0.2547, 0.2411, 0.7157], ["N", 0.5663, 0.9813, 0.7056], ["O", 0.4496, 0.3612, 0.896], ["O", 0.1556, 0.1782, 0.7832], ["O", 0.7922, 0.9649, 0.6568], ["O", 0.0679, 0.574, 0.7034], ["Al", 0.0602, 0.0443, 0.6417], ["O", 0.9345, 0.1233, 0.6249], ["N", 0.6768, 0.6611, 0.592], ["O", 0.9983, 0.2677, 0.9376], ["O", 0.4373, 0.0287, 0.8034], ["O", 0.35, 0.7091, 0.8513], ["Zr", 0.09, 0.4026, 0.8933], ["O", 0.3373, 0.9966, 0.7361], ["O", 0.2649, 0.5232, 0.5385], ["O", 0.836, 0.9811, 0.7471], ["O", 0.9231, 0.4791, 0.8836], ["Zr", 0.8072, 0.9706, 0.8145], ["Al", 0.0607, 0.8989, 0.8559], ["Al", 0.7255, 0.5397, 0.7717], ["N", 0.9349, 0.3396, 0.692], ["Al", 0.2784, 0.0268, 0.9022], ["O", 0.6837, 0.483, 0.6571], ["O", 0.4787, 0.7449, 0.5578], ["O", 0.3311, 0.3769, 0.6473], ["Al", 0.7772, 0.1191, 0.6387], ["O", 0.6145, 0.1432, 0.9781], ["O", 0.9365, 0.9914, 0.8722], ["O", 0.293, 0.7584, 0.4996]]}, "definitions": "The barrier for holes is the channel's valence edge less the insulator's, and that for electrons is the insulator's conduction edge less the channel's. By our own rule, the glass's valence edge passes over one filled level for every 20 anions, which in oxides usually puts it 0.2 to 0.7 eV under the highest, and with nitrogen can put it further. Its conduction edge passes over up to as many empty levels that are spread over fewer than ten atoms.", "run_times": ["r²SCAN and HSE06 on the channel's crystal in our DFT code (8 atoms): 44 s on 16 vCPUs (Intel Xeon).", "melt, quench and vibrations of the glass with PET-MAD, 6 runs (115 atoms): 2,243 to 3,361 s each on 4 vCPUs (AMD EPYC).", "r²SCAN relaxation of the glass in our DFT code, 6 runs (115 atoms): 124 to 427 s each on 16 vCPUs (AMD EPYC).", "levels of the glass in our DFT code, once with HSE06 and twice with dielectric-dependent PBE0, 6 runs (115 atoms): 169 to 324 s each on 16 vCPUs (AMD EPYC, Intel Xeon).", "melt and quench of the insulator on the channel with PET-MAD, 10 runs (245 atoms): 569 to 1,751 s each on 16 vCPUs (AMD EPYC, Intel Xeon).", "r²SCAN relaxation of the stack in our DFT code, 10 runs (245 atoms): 228 to 1,145 s each on 16 vCPUs (AMD EPYC, Intel Xeon)."]}